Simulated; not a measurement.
{"formula": "NpMoC2", "space_group": "Pnma", "property": "Bader charges", "method": {"name": "r²SCAN, with Bader's analysis of the density", "program": "our DFT code", "known_error": "In our tests on over 100 crystals, our DFT code's and VASP's mean charges of an element differed by 0.01 e in the median, and by about 0.3 e at most, in perchlorates, where our DFT code's match a calculation with all the electrons."}, "notes": ["Sites are numbered by element in the order of the structure's list, and are given only where an element's atoms differ by 0.05 e or more.", "A Bader charge is not an oxidation state: in a salt it's usually smaller, and in an alloy it also counts how the atoms share the space.", "Our own script averages the atoms' charges, and gives any maximum of the density on a bond between two like atoms of a non-metal or metalloid to those atoms.", "Electrons between the atoms, as in an electride, count as an atom's unless the density has a maximum there.", "The values leave out spin–orbit coupling.", "The remaining notes are on the crystal's structure and ground state.", "A partly filled 5f shell has several states in r²SCAN, and a calculation can end in one that is up to 0.1 eV per atom above the lowest, with another gap and another ranking of the magnetic orders. In our tests, r²SCAN's volumes for metals with moments on uranium, plutonium or americium ran from 6% too small to 15% too large.", "The ground state's moments on neptunium are the spins alone, without the orbital moments that spin–orbit coupling brings. The real moments on neptunium, and their order, may be quite different, and in many such metals they vanish.", "DFT can miss strong correlation in the 5f bands of neptunium, so the real states at the Fermi level may be quite different.", "r²SCAN can give a metal moments that are too large, or that the real one lacks, and can choose the wrong order."], "values": {"mean_charges_e": {"Np": 1.75, "Mo": 1.31, "C": -1.53}, "charges_of_unlike_sites_e": {"C1": -1.5, "C2": -1.55}, "mean_basin_volumes_Å3": {"Np": 16.4, "Mo": 12.5, "C": 11.2}}, "structure": {"cell": {"a": 5.75, "b": 3.288, "c": 10.87}, "sites": [["Np", "4c", 0.0768, 0.25, 0.1404], ["Mo", "4c", 0.4194, 0.25, 0.8949], ["C", "4c", 0.1682, 0.25, 0.7529], ["C", "4c", 0.2344, 0.25, 0.4875]], "relaxed_in": "r²SCAN", "starting_structure": "a guess, made by putting other elements into another crystal's structure, and relaxing or resizing it with learned potentials"}, "ground_state": {"method": "r²SCAN", "program": "our DFT code", "energy_above_hull_meV_per_atom": 0, "magnetic_order": "antiferromagnetic"}, "run_times": {"this_property": ["Our DFT code, r²SCAN single point with Bader charges (16 atoms, 480 k-points, spin-polarised): 3.0 min on 16 vCPUs (Intel Xeon)."]}}